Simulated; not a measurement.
{"formula": "SrRuO3", "space_group": "R-3c", "property": "relaxed structure and formation energy", "method": {"name": "r²SCAN", "program": "dft", "known_error": "On oxides and halides in our tests, it missed measured formation enthalpies by 0.07 eV per atom and volumes by 1% on average. Its competing phases and elements may have used any of our builds. Put on one zero, their energies agreed within 0.13 meV per atom in nine of ten, but about one magnetic run in fifty ended in another state."}, "notes": ["A learned potential took the relaxation's first steps, and DFT finished it. No distortion of lower symmetry was looked for, except any that an order of spins or orbitals brings, so the crystal may be unstable against one.", "The hull is built from a list of measured and predicted phases of these elements, in the same method. Most of those were relaxed by a learned potential and then loosely by DFT, which in a few left the potential's cell as it was.", "In our tests the cohesive energies of 22 transition metals missed by 0.4 eV per atom on average, and a compound carries its elements' errors in proportion.", "The states at the Fermi level are averaged over about 0.1 eV.", "The formation energy is relative to fcc Sr (ferromagnetic in r²SCAN, unlike the real metal; the moments lower that metal by about 8 meV per Sr atom), hcp Ru and O₂ molecules.", "Without a U, r²SCAN can turn an insulating oxide or halide with moments into a metal.", "The calculation leaves out spin–orbit coupling, which is strong on Ru, and can change or remove the moments, and with them the order and any gap.", "r²SCAN can give a metal moments that are too large, or that the real one lacks, and can choose the wrong order."], "caution": "Some of these results are doubtful; see the notes after them.", "values": {"formation_energy_eV_per_atom": -2.049, "energy_above_hull_meV_per_atom": 0, "cohesive_energy_eV_per_atom": 5.37, "band_gap_eV": 0.0, "states_at_fermi_level_per_eV_per_atom": 0.23, "unenhanced_sommerfeld_coefficient_mJ_per_K2_per_mol_of_atoms": 0.53, "density_g_per_cm3": 6.48, "volume_Å3_per_atom": 12.13, "magnetic_order": "ferromagnetic", "kind_of_order_is_decided_in_this_method": true, "net_moment_μB_per_formula_unit": 2.0, "dimensions_of_bonding": 3, "is_polar": false, "nearest_neighbours_Å": {"Ru–O": 1.99, "Sr–O": 2.5}, "neighbours": {"Sr": "12 O (3 at 2.50, 6 at 2.77 and 3 at 3.09 Å) [distorted SrO₁₂ cuboctahedron]", "Ru": "6 O at 1.99 Å [RuO₆ octahedron]", "O": "2 Ru at 1.99 Å (163° apart) and 4 Sr (1 at 2.50, 2 at 2.77 and 1 at 3.09 Å)"}, "shortest_distances_of_other_pairs_Å": {"Sr–Ru": 3.35, "Sr–Sr": 3.93, "Ru–Ru": 3.93}, "lowest_mixture_of_other_formulas": [{"formula": "Sr4Ru3O10", "space_group": "Cmce", "share_of_atoms": 0.85, "formation_energy_eV_per_atom": -2.18, "structure_is_from": "the Materials Project"}, {"formula": "RuO2", "space_group": "P4_2/mnm", "share_of_atoms": 0.15, "formation_energy_eV_per_atom": -1.193, "structure_is_from": "the Materials Project"}], "energy_above_that_mixture_meV_per_atom": -17}, "measured": ["Measured on SrRuO3 (Pnma): Sommerfeld coefficient 6 mJ/(K² mol of atoms) (from 1 to 7 K, by relaxation calorimetry, on a polycrystal).", "Measured on SrRuO3 (Pnma): Sommerfeld coefficient 6.6 mJ/(K²·mol of atoms).", "Measured on SrRuO3 (Pnma): band gap 0 eV (a metal, no gap).", "Measured on SrRuO3 (phase not stated): band gap 0 eV (metallic, no gap).", "Measured on SrRuO3 (orthorhombic, Pnma): density 6.484 g/cm³.", "Measured on SrRuO3 (orthorhombic perovskite, Pnma): density 6518 kg/m³.", "Measured on SrRuO3 (orthorhombic distorted perovskite (GdFeO3 type), Pnma): saturation moment per atom 0.28 μB (high-field magnetization).", "Measured on SrRuO3 (perovskite): saturation moment per atom 0.32 μB (approximate, ground state).", "Measured on SrRuO3 (orthorhombic): saturation moment per atom 0.28 μB (low temperature).", "Measured on SrRuO3 (Pnma): volume 12.08 Å³/atom (diffraction)."], "structure": {"cell": {"a": 5.598, "c": 13.414}, "sites": [["Sr", "6a", 0, 0, 0.25], ["Ru", "6b", 0, 0, 0], ["O", "18e", 0.4471, 0, 0.25]], "relaxed_in": "r²SCAN", "before_relaxation": {"source": "a calculated one from the Open Quantum Materials Database", "space_group": "C2/c", "cell": {"a": 9.557, "b": 5.64, "c": 5.536, "beta": 124.87}, "sites": [["Sr", "4e", 0, 0.2465, 0.25], ["Ru", "4c", 0.25, 0.25, 0], ["O", "4e", 0, 0.6817, 0.25], ["O", "8f", 0.2122, 0.0089, 0.7034]]}}, "notes_on_the_results": {"notes": ["The crystal's relaxation began in space group C2/c with 10 atoms in the primitive cell, and ended within 0.03 Å of the higher symmetry of space group R-3c.", "Through its 12 O, Sr shares faces with 6 Sr and 8 Ru, and corners with 12 Sr. Through its 6 O, Ru shares faces with 8 Sr, and corners with 6 Ru (Ru–O–Ru 163°).", "Another structure of this formula, one from the Materials Project in space group Pnma, lies 2 meV per atom below the crystal, which counts as a tie, and has nearly the same volume.", "Its electrons could fill whole bands, but these overlap the next by at least 1.67 eV."]}, "run_times": {"relaxation_and_ground_state": ["The learned potential PET-MAD, first guess at the structure, which DFT may not use (10 atoms): 14 s on 4 vCPUs (AMD EPYC).", "r²SCAN single point, 4 runs (10 atoms): from 5 s (72 k-points, spin-polarised) to 13 s (240 k-points, spin-polarised, light settings) on 4 vCPUs (AMD EPYC), summing to 40 s.", "r²SCAN single point, 8 runs (spin-polarised): from 9 s (20 atoms, 108 k-points, light settings) to 43 s (40 atoms, 196 k-points) on 16 vCPUs (AMD EPYC), summing to 2.4 min.", "r²SCAN relaxation, 5 runs (spin-polarised): from 21 s (10 atoms, 7×7×7 k-mesh, 9 steps) to 77 s (40 atoms, 196 k-points, 5 steps) on 16 vCPUs (AMD EPYC), summing to 3.8 min.", "r²SCAN single point with band energies, 2 runs (10 atoms, 9×9×9 k-mesh, spin-polarised): 18 s (bands at 17 k-points) and 29 s (bands at 476 k-points) on 16 vCPUs (AMD EPYC).", "Together these used 1.9 vCPU-hours."]}}